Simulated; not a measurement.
{"material": "amorphous Si₀.₉Zr₀.₁O₁.₂₂N₀.₅₂ on 4H-SiC", "family": "amorphous insulators on GaN and silicon carbide", "design": {"channel": "4H-SiC", "host": "Si", "guest": "Zr", "share": 0.1, "nitrogen": 0.3}, "what": "one periodic stack of amorphous Si₀.₉Zr₀.₁O₁.₂₂N₀.₅₂ and 4H-SiC(0001), with two interfaces", "formula": "Zr4C120H24N24O56Si156", "method": "Quenched from the melt with the learned potential PET-MAD, and partly relaxed in r²SCAN with the channel's inner planes held. The barriers use this stack's line-up, HSE06 edges for the channel, and dielectric-dependent PBE0 edges for the vibrating glass. The channel is two mirrored halves, whose backs are capped with hydrogen and face each other across a gap.", "check_against_measurements": {"summary": "Barriers for holes were compared with 18 photoemission values from three groups, mostly of simple oxides on GaN. A change of insulator within one group's values was 0.63 eV off, against 1.03 eV for predicting no change, but among the metal oxides alone it was hardly better than predicting no change. Barriers for electrons failed the same check (1.6 eV off, no better than no change), and oxynitrides, the interface's own dipole and the other properties are unchecked.", "properties": {"barrier for holes": {"bar": "missed, with an error in a change of 0.63 eV, where 0.5 was allowed and predicting no change gives 1.03", "least_change_taken_as_resolved": "0.65 eV"}}, "failed": {"barrier for electrons": "an error in a change of 1.63 eV, against a bar of 0.50 and 1.60 for predicting no change"}}, "known_limit": "Against 12 measured cases on GaN and SiC, ten of this method's conduction edges were within about 0.8 eV, as often high as low. MgO's was about 3 eV too low, and that of an oxide of Al and Ti 1.5 eV too high. So a change in the barrier for electrons between insulators was no better than predicting none.", "caveats": ["By our own rule, a cell is partly crystallised if its cations' strongest Bragg peak is over half a perfect crystal's. Glassy ones have 0.15 to 0.4 of it, and some lie between.", "The hybrid's gaps of these glasses can miss those of real films by about 2 eV either way. Silica's is 9.9 eV against a measured 8.9 (Afanas'ev and Stesmans, 2000), and MgO's barriers on GaN are 2.3 eV for holes and 0.1 for electrons, against a measured 1.2 and 2.8 (Supardan and colleagues, 2019)."], "against_photoemission": "This very pair wasn't compared. In the check's SiO₂ on 4H-SiC, the insulator's conduction edge over the channel's valence edge is 0.13 eV above one group's measured value, and the barrier for holes is 0.88 eV above one group's measured value. Nitrogen moves the valence edge, and this design may miss by another amount.", "quench_ps": 13.8, "partly_crystallised": false, "strongest_bragg_peak_of_the_cations": 0.248, "barriers_ev": {"electrons": 0.738, "holes": 2.819}, "r2scan_gap_at_one_k_point_ev": 1.076, "largest_force_left_ev_angstrom": 0.046, "structure_from_learned_potential": {"lattice_angstrom": [[9.228, 5.328, 0.0], [-9.228, 5.328, 0.0], [0.0, 0.0, 45.181]], "sites_fractional": [["Si", 0.9945, 0.5001, 0.6088], ["Si", 0.1645, 0.8388, 0.6071], ["Si", 0.9982, 0.0022, 0.605], ["Si", 0.1685, 0.34, 0.6081], ["Si", 0.3379, 0.6723, 0.605], ["Si", 0.3282, 0.1669, 0.6067], ["Si", 0.5009, 0.5036, 0.6067], ["Si", 0.6674, 0.8377, 0.6054], ["Si", 0.4997, 0.0014, 0.6057], ["Si", 0.6659, 0.3395, 0.6073], ["Si", 0.8313, 0.6678, 0.6056], ["Si", 0.8364, 0.1698, 0.6062], ["C", 0.1658, 0.6697, 0.5947], ["C", 0.333, 0.0026, 0.5927], ["C", 0.1653, 0.1713, 0.5927], ["C", 0.3343, 0.5026, 0.593], ["C", 0.5021, 0.8378, 0.5907], ["C", 0.4966, 0.3338, 0.5932], ["C", 0.6656, 0.6695, 0.5922], ["C", 0.8333, 0.0023, 0.5914], ["C", 0.6677, 0.1717, 0.5942], ["C", 0.8317, 0.5019, 0.5921], ["C", 0.998, 0.8344, 0.5922], ["C", 0.0018, 0.3375, 0.5934], ["Si", 0.166, 0.6673, 0.5517], ["Si", 0.3331, 0.0002, 0.5509], ["Si", 0.1664, 0.168, 0.5509], ["Si", 0.3334, 0.5, 0.5509], ["Si", 0.5005, 0.834, 0.55], ["Si", 0.4992, 0.3332, 0.5511], ["Si", 0.6663, 0.667, 0.5506], ["Si", 0.8333, 0.0002, 0.5503], ["Si", 0.667, 0.168, 0.5513], ["Si", 0.8331, 0.5, 0.5509], ["Si", 0.9995, 0.833, 0.5506], ["Si", 0.0006, 0.3341, 0.5514], ["C", 0.1667, 0.5, 0.537], ["C", 0.3333, 0.8333, 0.537], ["C", 0.1667, 1.0, 0.537], ["C", 0.3333, 0.3333, 0.537], ["C", 0.5, 0.6667, 0.537], ["C", 0.5, 0.1667, 0.537], ["C", 0.6667, 0.5, 0.537], ["C", 0.8333, 0.8333, 0.537], ["C", 0.6667, 1.0, 0.537], ["C", 0.8333, 0.3333, 0.537], ["C", 0.0, 0.6667, 0.537], ["C", 0.0, 0.1667, 0.537], ["Si", 0.1667, 0.5, 0.4951], ["Si", 0.3333, 0.8333, 0.4951], ["Si", 0.1667, 1.0, 0.4951], ["Si", 0.3333, 0.3333, 0.4951], ["Si", 0.5, 0.6667, 0.4951], ["Si", 0.5, 0.1667, 0.4951], ["Si", 0.6667, 0.5, 0.4951], ["Si", 0.8333, 0.8333, 0.4951], ["Si", 0.6667, 1.0, 0.4951], ["Si", 0.8333, 0.3333, 0.4951], ["Si", 0.0, 0.6667, 0.4951], ["Si", 0.0, 0.1667, 0.4951], ["C", 0.1667, 0.6667, 0.4811], ["C", 0.3333, 0.0, 0.4811], ["C", 0.1667, 0.1667, 0.4811], ["C", 0.3333, 0.5, 0.4811], ["C", 0.5, 0.8333, 0.4811], ["C", 0.5, 0.3333, 0.4811], ["C", 0.6667, 0.6667, 0.4811], ["C", 0.8333, 0.0, 0.4811], ["C", 0.6667, 0.1667, 0.4811], ["C", 0.8333, 0.5, 0.4811], ["C", 0.0, 0.8333, 0.4811], ["C", 0.0, 0.3333, 0.4811], ["Si", 0.1667, 0.6667, 0.4393], ["Si", 0.3333, 0.0, 0.4393], ["Si", 0.1667, 0.1667, 0.4393], ["Si", 0.3333, 0.5, 0.4393], ["Si", 0.5, 0.8333, 0.4393], ["Si", 0.5, 0.3333, 0.4393], ["Si", 0.6667, 0.6667, 0.4393], ["Si", 0.8333, 0.0, 0.4393], ["Si", 0.6667, 0.1667, 0.4393], ["Si", 0.8333, 0.5, 0.4393], ["Si", 0.0, 0.8333, 0.4393], ["Si", 0.0, 0.3333, 0.4393], ["C", 1.0, 0.5, 0.4255], ["C", 0.1667, 0.8333, 0.4255], ["C", 0.0, 0.0, 0.4255], ["C", 0.1667, 0.3333, 0.4255], ["C", 0.3333, 0.6667, 0.4255], ["C", 0.3333, 0.1667, 0.4255], ["C", 0.5, 0.5, 0.4255], ["C", 0.6667, 0.8333, 0.4255], ["C", 0.5, 1.0, 0.4255], ["C", 0.6667, 0.3333, 0.4255], ["C", 0.8333, 0.6667, 0.4255], ["C", 0.8333, 0.1667, 0.4255], ["Si", 1.0, 0.5, 0.3836], ["Si", 0.1667, 0.8333, 0.3836], ["Si", 0.0, 0.0, 0.3836], ["Si", 0.1667, 0.3333, 0.3836], ["Si", 0.3333, 0.6667, 0.3836], ["Si", 0.3333, 0.1667, 0.3836], ["Si", 0.5, 0.5, 0.3836], ["Si", 0.6667, 0.8333, 0.3836], ["Si", 0.5, 1.0, 0.3836], ["Si", 0.6667, 0.3333, 0.3836], ["Si", 0.8333, 0.6667, 0.3836], ["Si", 0.8333, 0.1667, 0.3836], ["C", 0.1667, 0.6667, 0.3697], ["C", 0.3333, 0.0, 0.3697], ["C", 0.1667, 0.1667, 0.3697], ["C", 0.3333, 0.5, 0.3697], ["C", 0.5, 0.8333, 0.3697], ["C", 0.5, 0.3333, 0.3697], ["C", 0.6667, 0.6667, 0.3697], ["C", 0.8333, 0.0, 0.3697], ["C", 0.6667, 0.1667, 0.3697], ["C", 0.8333, 0.5, 0.3697], ["C", 0.0, 0.8333, 0.3697], ["C", 0.0, 0.3333, 0.3697], ["H", 0.1667, 0.6667, 0.346], ["H", 0.3333, 0.0, 0.346], ["H", 0.1667, 0.1667, 0.346], ["H", 0.3333, 0.5, 0.346], ["H", 0.5, 0.8333, 0.346], ["H", 0.5, 0.3333, 0.346], ["H", 0.6667, 0.6667, 0.346], ["H", 0.8333, 0.0, 0.346], ["H", 0.6667, 0.1667, 0.346], ["H", 0.8333, 0.5, 0.346], ["H", 0.0, 0.8333, 0.346], ["H", 0.0, 0.3333, 0.346], ["Si", 0.0043, 0.5066, 0.0002], ["Si", 0.1634, 0.8299, 0.9981], ["Si", 0.9976, 0.0029, 0.9997], ["Si", 0.1683, 0.334, 0.0024], ["Si", 0.336, 0.6636, 0.9976], ["Si", 0.3298, 0.1685, 0.0007], ["Si", 0.4983, 0.4968, 0.9969], ["Si", 0.6684, 0.8303, 0.0011], ["Si", 0.5074, 0.9968, 0.0006], ["Si", 0.6567, 0.3233, 0.9983], ["Si", 0.8272, 0.6641, 0.9988], ["Si", 0.84, 0.1762, 0.9986], ["C", 0.1711, 0.6702, 0.0134], ["C", 0.3341, 0.9988, 0.0115], ["C", 0.1632, 0.1646, 0.0151], ["C", 0.3349, 0.5004, 0.0137], ["C", 0.4994, 0.8282, 0.0143], ["C", 0.4983, 0.3317, 0.0138], ["C", 0.6651, 0.6638, 0.0141], ["C", 0.833, 0.004, 0.013], ["C", 0.6702, 0.1676, 0.0139], ["C", 0.8292, 0.4966, 0.0117], ["C", 0.998, 0.8336, 0.0124], ["C", 0.0016, 0.338, 0.0149], ["Si", 0.1682, 0.6675, 0.0553], ["Si", 0.3333, 0.9994, 0.0548], ["Si", 0.1659, 0.1662, 0.0563], ["Si", 0.3343, 0.5009, 0.0553], ["Si", 0.4992, 0.8317, 0.0557], ["Si", 0.5001, 0.3335, 0.0553], ["Si", 0.666, 0.6656, 0.0554], ["Si", 0.8332, 0.0012, 0.0554], ["Si", 0.6679, 0.1673, 0.0556], ["Si", 0.8319, 0.4989, 0.0548], ["Si", 0.9996, 0.8334, 0.055], ["Si", 0.9998, 0.3343, 0.056], ["C", 0.1667, 0.5, 0.0695], ["C", 0.3333, 0.8333, 0.0695], ["C", 0.1667, 1.0, 0.0695], ["C", 0.3333, 0.3333, 0.0695], ["C", 0.5, 0.6667, 0.0695], ["C", 0.5, 0.1667, 0.0695], ["C", 0.6667, 0.5, 0.0695], ["C", 0.8333, 0.8333, 0.0695], ["C", 0.6667, 1.0, 0.0695], ["C", 0.8333, 0.3333, 0.0695], ["C", 0.0, 0.6667, 0.0695], ["C", 0.0, 0.1667, 0.0695], ["Si", 0.1667, 0.5, 0.1115], ["Si", 0.3333, 0.8333, 0.1115], ["Si", 0.1667, 1.0, 0.1115], ["Si", 0.3333, 0.3333, 0.1115], ["Si", 0.5, 0.6667, 0.1115], ["Si", 0.5, 0.1667, 0.1115], ["Si", 0.6667, 0.5, 0.1115], ["Si", 0.8333, 0.8333, 0.1115], ["Si", 0.6667, 1.0, 0.1115], ["Si", 0.8333, 0.3333, 0.1115], ["Si", 0.0, 0.6667, 0.1115], ["Si", 0.0, 0.1667, 0.1115], ["C", 0.1667, 0.6667, 0.1254], ["C", 0.3333, 0.0, 0.1254], ["C", 0.1667, 0.1667, 0.1254], ["C", 0.3333, 0.5, 0.1254], ["C", 0.5, 0.8333, 0.1254], ["C", 0.5, 0.3333, 0.1254], ["C", 0.6667, 0.6667, 0.1254], ["C", 0.8333, 0.0, 0.1254], ["C", 0.6667, 0.1667, 0.1254], ["C", 0.8333, 0.5, 0.1254], ["C", 0.0, 0.8333, 0.1254], ["C", 0.0, 0.3333, 0.1254], ["Si", 0.1667, 0.6667, 0.1672], ["Si", 0.3333, 0.0, 0.1672], ["Si", 0.1667, 0.1667, 0.1672], ["Si", 0.3333, 0.5, 0.1672], ["Si", 0.5, 0.8333, 0.1672], ["Si", 0.5, 0.3333, 0.1672], ["Si", 0.6667, 0.6667, 0.1672], ["Si", 0.8333, 0.0, 0.1672], ["Si", 0.6667, 0.1667, 0.1672], ["Si", 0.8333, 0.5, 0.1672], ["Si", 0.0, 0.8333, 0.1672], ["Si", 0.0, 0.3333, 0.1672], ["C", 1.0, 0.5, 0.181], ["C", 0.1667, 0.8333, 0.181], ["C", 0.0, 0.0, 0.181], ["C", 0.1667, 0.3333, 0.181], ["C", 0.3333, 0.6667, 0.181], ["C", 0.3333, 0.1667, 0.181], ["C", 0.5, 0.5, 0.181], ["C", 0.6667, 0.8333, 0.181], ["C", 0.5, 1.0, 0.181], ["C", 0.6667, 0.3333, 0.181], ["C", 0.8333, 0.6667, 0.181], ["C", 0.8333, 0.1667, 0.181], ["Si", 1.0, 0.5, 0.2229], ["Si", 0.1667, 0.8333, 0.2229], ["Si", 0.0, 0.0, 0.2229], ["Si", 0.1667, 0.3333, 0.2229], ["Si", 0.3333, 0.6667, 0.2229], ["Si", 0.3333, 0.1667, 0.2229], ["Si", 0.5, 0.5, 0.2229], ["Si", 0.6667, 0.8333, 0.2229], ["Si", 0.5, 1.0, 0.2229], ["Si", 0.6667, 0.3333, 0.2229], ["Si", 0.8333, 0.6667, 0.2229], ["Si", 0.8333, 0.1667, 0.2229], ["C", 0.1667, 0.6667, 0.2369], ["C", 0.3333, 0.0, 0.2369], ["C", 0.1667, 0.1667, 0.2369], ["C", 0.3333, 0.5, 0.2369], ["C", 0.5, 0.8333, 0.2369], ["C", 0.5, 0.3333, 0.2369], ["C", 0.6667, 0.6667, 0.2369], ["C", 0.8333, 0.0, 0.2369], ["C", 0.6667, 0.1667, 0.2369], ["C", 0.8333, 0.5, 0.2369], ["C", 0.0, 0.8333, 0.2369], ["C", 0.0, 0.3333, 0.2369], ["H", 0.1667, 0.6667, 0.2606], ["H", 0.3333, 0.0, 0.2606], ["H", 0.1667, 0.1667, 0.2606], ["H", 0.3333, 0.5, 0.2606], ["H", 0.5, 0.8333, 0.2606], ["H", 0.5, 0.3333, 0.2606], ["H", 0.6667, 0.6667, 0.2606], ["H", 0.8333, 0.0, 0.2606], ["H", 0.6667, 0.1667, 0.2606], ["H", 0.8333, 0.5, 0.2606], ["H", 0.0, 0.8333, 0.2606], ["H", 0.0, 0.3333, 0.2606], ["Si", 0.3616, 0.4058, 0.8293], ["Si", 0.4497, 0.7254, 0.8214], ["Si", 0.4961, 0.4794, 0.9254], ["O", 0.3031, 0.1746, 0.9657], ["O", 0.9857, 0.0146, 0.9634], ["Si", 0.5078, 0.1949, 0.7367], ["Zr", 0.5778, 0.7033, 0.8837], ["O", 0.1207, 0.426, 0.9199], ["Si", 0.2034, 0.1487, 0.7168], ["N", 0.4948, 0.4855, 0.961], ["O", 0.6391, 0.3579, 0.7361], ["O", 0.089, 0.8818, 0.8305], ["O", 0.008, 0.1459, 0.8479], ["O", 0.0764, 0.6537, 0.8016], ["Zr", 0.8998, 0.5052, 0.8261], ["O", 0.1366, 0.8056, 0.9618], ["O", 0.4583, 0.8204, 0.6896], ["N", 0.672, 0.8606, 0.6443], ["O", 0.8465, 0.0205, 0.6912], ["O", 0.3277, 0.3143, 0.8589], ["O", 0.7313, 0.0321, 0.8661], ["Si", 0.0247, 0.2644, 0.8236], ["O", 0.7185, 0.3956, 0.8042], ["O", 0.4805, 0.5892, 0.8333], ["O", 0.6646, 0.8254, 0.9646], ["O", 0.8454, 0.1492, 0.6419], ["O", 0.2947, 0.1445, 0.6427], ["O", 0.0679, 0.8393, 0.7716], ["O", 0.3641, 0.0795, 0.8701], ["O", 0.8918, 0.0595, 0.9052], ["O", 0.1618, 0.0137, 0.6938], ["Si", 0.84, 0.0038, 0.6558], ["Si", 0.0088, 0.5551, 0.6767], ["N", 0.9261, 0.5197, 0.7099], ["Zr", 0.0551, 0.624, 0.7492], ["N", 0.4035, 0.5598, 0.9061], ["Si", 0.2303, 0.4794, 0.7824], ["Si", 0.2979, 0.695, 0.6999], ["O", 0.8428, 0.6961, 0.8083], ["Si", 0.8224, 0.6699, 0.9272], ["O", 0.3198, 0.9071, 0.7961], ["Si", 0.71, 0.0422, 0.9023], ["N", 0.3439, 0.1824, 0.7424], ["O", 0.1876, 0.3606, 0.6444], ["Si", 0.3141, 0.2608, 0.7744], ["N", 0.2024, 0.3867, 0.8155], ["Si", 0.6337, 0.0506, 0.7323], ["N", 0.6628, 0.5974, 0.9082], ["N", 0.8405, 0.6369, 0.7483], ["N", 0.431, 0.3252, 0.8038], ["Si", 0.8826, 0.7605, 0.7743], ["O", 0.8095, 0.6509, 0.6419], ["O", 0.1527, 0.8669, 0.6427], ["Si", 0.7663, 0.5114, 0.7212], ["Si", 0.4255, 0.2521, 0.8753], ["Si", 0.9318, 0.1616, 0.7124], ["N", 0.3632, 0.6789, 0.9586], ["Si", 0.0016, 0.0842, 0.7718], ["O", 0.9493, 0.178, 0.7918], ["Si", 0.9872, 0.0015, 0.9284], ["O", 0.6236, 0.2781, 0.9626], ["O", 0.2649, 0.2867, 0.6947], ["N", 0.0311, 0.5161, 0.9621], ["O", 0.0304, 0.3053, 0.6929], ["N", 0.577, 0.8915, 0.8014], ["Si", 0.4961, 0.001, 0.7962], ["Si", 0.1497, 0.0059, 0.6575], ["Si", 0.6841, 0.8958, 0.7728], ["O", 0.2853, 0.5382, 0.6946], ["O", 0.816, 0.6618, 0.963], ["Si", 0.8764, 0.0174, 0.866], ["O", 0.6829, 0.528, 0.6922], ["Zr", 0.3866, 0.9254, 0.8941], ["O", 0.8045, 0.1774, 0.7291], ["O", 0.1543, 0.3313, 0.9664], ["N", 0.6563, 0.1562, 0.9099], ["Si", 0.3127, 0.1535, 0.9311], ["O", 0.1579, 0.1235, 0.7858], ["N", 0.8496, 0.9054, 0.775], ["O", 0.6578, 0.363, 0.6434], ["O", 0.4225, 0.7838, 0.8517], ["O", 0.523, 0.5091, 0.6431], ["N", 0.8276, 0.8492, 0.8571], ["O", 0.9465, 0.3527, 0.8339], ["O", 0.9048, 0.8393, 0.9173], ["Si", 0.0341, 0.3639, 0.9514], ["N", 0.9929, 0.9999, 0.6437], ["Si", 0.564, 0.1327, 0.9417], ["O", 0.9078, 0.6356, 0.8571], ["Si", 0.5064, 0.8412, 0.6551], ["O", 0.1702, 0.6914, 0.6798], ["N", 0.5733, 0.8672, 0.9118], ["Si", 0.5635, 0.2958, 0.8197], ["O", 0.2989, 0.399, 0.7622], ["O", 0.1506, 0.0889, 0.9161], ["N", 0.5458, 0.9923, 0.9639], ["O", 0.8771, 0.218, 0.9617], ["O", 0.5353, 0.0985, 0.7119], ["Si", 0.0883, 0.6696, 0.9385], ["Si", 0.9156, 0.7767, 0.8415], ["O", 0.9433, 0.6252, 0.9189], ["Si", 0.1965, 0.3782, 0.6802], ["N", 0.0469, 0.1307, 0.7349], ["Si", 0.5289, 0.8338, 0.95], ["N", 0.4302, 0.304, 0.911], ["O", 0.2527, 0.7243, 0.7326], ["O", 0.5382, 0.1315, 0.8184], ["N", 0.2296, 0.7143, 0.9126], ["N", 0.385, 0.0444, 0.9282], ["O", 0.5748, 0.339, 0.8544], ["N", 0.9677, 0.4829, 0.6449], ["N", 0.6218, 0.8959, 0.7402], ["O", 0.4967, 0.9792, 0.6418], ["Si", 0.1488, 0.8324, 0.8027], ["O", 0.3759, 0.6923, 0.6404], ["Si", 0.2774, 0.5869, 0.924], ["Si", 0.6672, 0.5111, 0.6567], ["O", 0.0924, 0.4693, 0.7653], ["O", 0.3453, 0.6455, 0.7926], ["O", 0.5524, 0.095, 0.7632]]}, "structure_after_r2scan": {"lattice_angstrom": [[9.228, 5.328, 0.0], [-9.228, 5.328, 0.0], [0.0, 0.0, 45.181]], "sites_fractional": [["Si", 0.9942, 0.4967, 0.6085], ["Si", 0.1641, 0.8351, 0.6068], ["Si", 0.9982, 0.9997, 0.6049], ["Si", 0.1687, 0.3371, 0.6079], ["Si", 0.3373, 0.6695, 0.6052], ["Si", 0.3278, 0.1637, 0.6068], ["Si", 0.5007, 0.5011, 0.607], ["Si", 0.667, 0.8351, 0.6054], ["Si", 0.4989, 0.9988, 0.6061], ["Si", 0.6656, 0.3365, 0.6074], ["Si", 0.831, 0.6651, 0.6059], ["Si", 0.8364, 0.1677, 0.6065], ["C", 0.1657, 0.667, 0.5947], ["C", 0.3329, 0.0001, 0.5928], ["C", 0.1654, 0.1691, 0.5927], ["C", 0.3343, 0.5005, 0.5932], ["C", 0.5015, 0.8355, 0.591], ["C", 0.4961, 0.3313, 0.5935], ["C", 0.6655, 0.6674, 0.5924], ["C", 0.8331, 0.0003, 0.5916], ["C", 0.6674, 0.169, 0.5946], ["C", 0.8316, 0.4998, 0.5923], ["C", 0.9977, 0.8319, 0.5923], ["C", 0.0018, 0.3346, 0.5935], ["Si", 0.1661, 0.6667, 0.5516], ["Si", 0.3333, 0.9999, 0.5509], ["Si", 0.1664, 0.1677, 0.5509], ["Si", 0.3335, 0.4996, 0.551], ["Si", 0.5005, 0.8338, 0.5501], ["Si", 0.4989, 0.3327, 0.5512], ["Si", 0.6662, 0.6667, 0.5507], ["Si", 0.8334, 0.9998, 0.5503], ["Si", 0.667, 0.1675, 0.5514], ["Si", 0.833, 0.4997, 0.5509], ["Si", 0.9992, 0.8324, 0.5506], ["Si", 0.0006, 0.3335, 0.5513], ["C", 0.1667, 0.5, 0.537], ["C", 0.3333, 0.8333, 0.537], ["C", 0.1667, 1.0, 0.537], ["C", 0.3333, 0.3333, 0.537], ["C", 0.5, 0.6667, 0.537], ["C", 0.5, 0.1667, 0.537], ["C", 0.6667, 0.5, 0.537], ["C", 0.8333, 0.8333, 0.537], ["C", 0.6667, 1.0, 0.537], ["C", 0.8333, 0.3333, 0.537], ["C", 0.0, 0.6667, 0.537], ["C", 0.0, 0.1667, 0.537], ["Si", 0.1667, 0.5, 0.4951], ["Si", 0.3333, 0.8333, 0.4951], ["Si", 0.1667, 1.0, 0.4951], ["Si", 0.3333, 0.3333, 0.4951], ["Si", 0.5, 0.6667, 0.4951], ["Si", 0.5, 0.1667, 0.4951], ["Si", 0.6667, 0.5, 0.4951], ["Si", 0.8333, 0.8333, 0.4951], ["Si", 0.6667, 1.0, 0.4951], ["Si", 0.8333, 0.3333, 0.4951], ["Si", 0.0, 0.6667, 0.4951], ["Si", 0.0, 0.1667, 0.4951], ["C", 0.1667, 0.6667, 0.4811], ["C", 0.3333, 0.0, 0.4811], ["C", 0.1667, 0.1667, 0.4811], ["C", 0.3333, 0.5, 0.4811], ["C", 0.5, 0.8333, 0.4811], ["C", 0.5, 0.3333, 0.4811], ["C", 0.6667, 0.6667, 0.4811], ["C", 0.8333, 0.0, 0.4811], ["C", 0.6667, 0.1667, 0.4811], ["C", 0.8333, 0.5, 0.4811], ["C", 0.0, 0.8333, 0.4811], ["C", 0.0, 0.3333, 0.4811], ["Si", 0.1667, 0.6667, 0.4393], ["Si", 0.3333, 0.0, 0.4393], ["Si", 0.1667, 0.1667, 0.4393], ["Si", 0.3333, 0.5, 0.4393], ["Si", 0.5, 0.8333, 0.4393], ["Si", 0.5, 0.3333, 0.4393], ["Si", 0.6667, 0.6667, 0.4393], ["Si", 0.8333, 0.0, 0.4393], ["Si", 0.6667, 0.1667, 0.4393], ["Si", 0.8333, 0.5, 0.4393], ["Si", 0.0, 0.8333, 0.4393], ["Si", 0.0, 0.3333, 0.4393], ["C", 1.0, 0.5, 0.4255], ["C", 0.1667, 0.8333, 0.4255], ["C", 0.0, 0.0, 0.4255], ["C", 0.1667, 0.3333, 0.4255], ["C", 0.3333, 0.6667, 0.4255], ["C", 0.3333, 0.1667, 0.4255], ["C", 0.5, 0.5, 0.4255], ["C", 0.6667, 0.8333, 0.4255], ["C", 0.5, 1.0, 0.4255], ["C", 0.6667, 0.3333, 0.4255], ["C", 0.8333, 0.6667, 0.4255], ["C", 0.8333, 0.1667, 0.4255], ["Si", 1.0, 0.5, 0.3836], ["Si", 0.1667, 0.8333, 0.3836], ["Si", 0.0, 0.0, 0.3836], ["Si", 0.1667, 0.3333, 0.3836], ["Si", 0.3333, 0.6667, 0.3836], ["Si", 0.3333, 0.1667, 0.3836], ["Si", 0.5, 0.5, 0.3836], ["Si", 0.6667, 0.8333, 0.3836], ["Si", 0.5, 1.0, 0.3836], ["Si", 0.6667, 0.3333, 0.3836], ["Si", 0.8333, 0.6667, 0.3836], ["Si", 0.8333, 0.1667, 0.3836], ["C", 0.1667, 0.6667, 0.3697], ["C", 0.3333, 0.0, 0.3697], ["C", 0.1667, 0.1667, 0.3697], ["C", 0.3333, 0.5, 0.3697], ["C", 0.5, 0.8333, 0.3697], ["C", 0.5, 0.3333, 0.3697], ["C", 0.6667, 0.6667, 0.3697], ["C", 0.8333, 0.0, 0.3697], ["C", 0.6667, 0.1667, 0.3697], ["C", 0.8333, 0.5, 0.3697], ["C", 0.0, 0.8333, 0.3697], ["C", 0.0, 0.3333, 0.3697], ["H", 0.1667, 0.6667, 0.346], ["H", 0.3333, 0.0, 0.346], ["H", 0.1667, 0.1667, 0.346], ["H", 0.3333, 0.5, 0.346], ["H", 0.5, 0.8333, 0.346], ["H", 0.5, 0.3333, 0.346], ["H", 0.6667, 0.6667, 0.346], ["H", 0.8333, 0.0, 0.346], ["H", 0.6667, 0.1667, 0.346], ["H", 0.8333, 0.5, 0.346], ["H", 0.0, 0.8333, 0.346], ["H", 0.0, 0.3333, 0.346], ["Si", 0.0045, 0.5057, 0.0007], ["Si", 0.1631, 0.829, 0.9987], ["Si", 0.9981, 0.0019, 0.0002], ["Si", 0.1685, 0.3331, 0.0027], ["Si", 0.3362, 0.663, 0.9982], ["Si", 0.3303, 0.1682, 0.0012], ["Si", 0.4992, 0.496, 0.9974], ["Si", 0.6695, 0.8302, 0.0016], ["Si", 0.5075, 0.9964, 0.001], ["Si", 0.6582, 0.3234, 0.999], ["Si", 0.8281, 0.6643, 0.9991], ["Si", 0.8403, 0.1751, 0.9991], ["C", 0.1712, 0.6697, 0.0138], ["C", 0.3341, 0.9983, 0.0115], ["C", 0.1636, 0.1641, 0.0152], ["C", 0.3351, 0.4994, 0.0138], ["C", 0.5002, 0.828, 0.0145], ["C", 0.4991, 0.331, 0.014], ["C", 0.6659, 0.6636, 0.0142], ["C", 0.8336, 0.0034, 0.0133], ["C", 0.6707, 0.167, 0.0141], ["C", 0.8298, 0.4966, 0.0118], ["C", 0.9984, 0.8331, 0.0126], ["C", 0.0019, 0.3372, 0.0151], ["Si", 0.1682, 0.6673, 0.0555], ["Si", 0.3332, 0.9993, 0.0549], ["Si", 0.1658, 0.166, 0.0563], ["Si", 0.3342, 0.5007, 0.0554], ["Si", 0.4993, 0.8315, 0.0559], ["Si", 0.5001, 0.3334, 0.0554], ["Si", 0.666, 0.6654, 0.0555], ["Si", 0.8333, 0.0012, 0.0555], ["Si", 0.668, 0.1671, 0.0557], ["Si", 0.8318, 0.4988, 0.0549], ["Si", 0.9995, 0.8333, 0.0551], ["Si", 0.9998, 0.3341, 0.0562], ["C", 0.1667, 0.5, 0.0695], ["C", 0.3333, 0.8333, 0.0695], ["C", 0.1667, 1.0, 0.0695], ["C", 0.3333, 0.3333, 0.0695], ["C", 0.5, 0.6667, 0.0695], ["C", 0.5, 0.1667, 0.0695], ["C", 0.6667, 0.5, 0.0695], ["C", 0.8333, 0.8333, 0.0695], ["C", 0.6667, 1.0, 0.0695], ["C", 0.8333, 0.3333, 0.0695], ["C", 0.0, 0.6667, 0.0695], ["C", 0.0, 0.1667, 0.0695], ["Si", 0.1667, 0.5, 0.1115], ["Si", 0.3333, 0.8333, 0.1115], ["Si", 0.1667, 1.0, 0.1115], ["Si", 0.3333, 0.3333, 0.1115], ["Si", 0.5, 0.6667, 0.1115], ["Si", 0.5, 0.1667, 0.1115], ["Si", 0.6667, 0.5, 0.1115], ["Si", 0.8333, 0.8333, 0.1115], ["Si", 0.6667, 1.0, 0.1115], ["Si", 0.8333, 0.3333, 0.1115], ["Si", 0.0, 0.6667, 0.1115], ["Si", 0.0, 0.1667, 0.1115], ["C", 0.1667, 0.6667, 0.1254], ["C", 0.3333, 0.0, 0.1254], ["C", 0.1667, 0.1667, 0.1254], ["C", 0.3333, 0.5, 0.1254], ["C", 0.5, 0.8333, 0.1254], ["C", 0.5, 0.3333, 0.1254], ["C", 0.6667, 0.6667, 0.1254], ["C", 0.8333, 0.0, 0.1254], ["C", 0.6667, 0.1667, 0.1254], ["C", 0.8333, 0.5, 0.1254], ["C", 0.0, 0.8333, 0.1254], ["C", 0.0, 0.3333, 0.1254], ["Si", 0.1667, 0.6667, 0.1672], ["Si", 0.3333, 0.0, 0.1672], ["Si", 0.1667, 0.1667, 0.1672], ["Si", 0.3333, 0.5, 0.1672], ["Si", 0.5, 0.8333, 0.1672], ["Si", 0.5, 0.3333, 0.1672], ["Si", 0.6667, 0.6667, 0.1672], ["Si", 0.8333, 0.0, 0.1672], ["Si", 0.6667, 0.1667, 0.1672], ["Si", 0.8333, 0.5, 0.1672], ["Si", 0.0, 0.8333, 0.1672], ["Si", 0.0, 0.3333, 0.1672], ["C", 1.0, 0.5, 0.181], ["C", 0.1667, 0.8333, 0.181], ["C", 0.0, 0.0, 0.181], ["C", 0.1667, 0.3333, 0.181], ["C", 0.3333, 0.6667, 0.181], ["C", 0.3333, 0.1667, 0.181], ["C", 0.5, 0.5, 0.181], ["C", 0.6667, 0.8333, 0.181], ["C", 0.5, 1.0, 0.181], ["C", 0.6667, 0.3333, 0.181], ["C", 0.8333, 0.6667, 0.181], ["C", 0.8333, 0.1667, 0.181], ["Si", 1.0, 0.5, 0.2229], ["Si", 0.1667, 0.8333, 0.2229], ["Si", 0.0, 0.0, 0.2229], ["Si", 0.1667, 0.3333, 0.2229], ["Si", 0.3333, 0.6667, 0.2229], ["Si", 0.3333, 0.1667, 0.2229], ["Si", 0.5, 0.5, 0.2229], ["Si", 0.6667, 0.8333, 0.2229], ["Si", 0.5, 1.0, 0.2229], ["Si", 0.6667, 0.3333, 0.2229], ["Si", 0.8333, 0.6667, 0.2229], ["Si", 0.8333, 0.1667, 0.2229], ["C", 0.1667, 0.6667, 0.2369], ["C", 0.3333, 0.0, 0.2369], ["C", 0.1667, 0.1667, 0.2369], ["C", 0.3333, 0.5, 0.2369], ["C", 0.5, 0.8333, 0.2369], ["C", 0.5, 0.3333, 0.2369], ["C", 0.6667, 0.6667, 0.2369], ["C", 0.8333, 0.0, 0.2369], ["C", 0.6667, 0.1667, 0.2369], ["C", 0.8333, 0.5, 0.2369], ["C", 0.0, 0.8333, 0.2369], ["C", 0.0, 0.3333, 0.2369], ["H", 0.1667, 0.6667, 0.2606], ["H", 0.3333, 0.0, 0.2606], ["H", 0.1667, 0.1667, 0.2606], ["H", 0.3333, 0.5, 0.2606], ["H", 0.5, 0.8333, 0.2606], ["H", 0.5, 0.3333, 0.2606], ["H", 0.6667, 0.6667, 0.2606], ["H", 0.8333, 0.0, 0.2606], ["H", 0.6667, 0.1667, 0.2606], ["H", 0.8333, 0.5, 0.2606], ["H", 0.0, 0.8333, 0.2606], ["H", 0.0, 0.3333, 0.2606], ["Si", 0.3661, 0.3897, 0.8273], ["Si", 0.456, 0.704, 0.819], ["Si", 0.5014, 0.4825, 0.926], ["O", 0.3041, 0.1785, 0.9662], ["O", 0.9853, 0.0133, 0.9638], ["Si", 0.5083, 0.1803, 0.7357], ["Zr", 0.5736, 0.7024, 0.8834], ["O", 0.1213, 0.4258, 0.9201], ["Si", 0.2039, 0.1368, 0.716], ["N", 0.4973, 0.4849, 0.9615], ["O", 0.6393, 0.343, 0.7358], ["O", 0.0916, 0.8661, 0.8305], ["O", 0.0106, 0.1355, 0.8488], ["O", 0.0787, 0.6359, 0.8023], ["Zr", 0.8995, 0.4897, 0.8266], ["O", 0.136, 0.8024, 0.9624], ["O", 0.459, 0.8137, 0.6898], ["N", 0.672, 0.8583, 0.6446], ["O", 0.8469, 0.0173, 0.6912], ["O", 0.3358, 0.3129, 0.8586], ["O", 0.7305, 0.0189, 0.8663], ["Si", 0.0271, 0.2495, 0.8233], ["O", 0.7195, 0.3773, 0.8042], ["O", 0.4898, 0.5689, 0.8277], ["O", 0.6663, 0.8251, 0.965], ["O", 0.8469, 0.1464, 0.6423], ["O", 0.2935, 0.1375, 0.6428], ["O", 0.0696, 0.819, 0.7715], ["O", 0.3621, 0.075, 0.8717], ["O", 0.8904, 0.0515, 0.9055], ["O", 0.1604, 0.0017, 0.6933], ["Si", 0.8402, 0.0, 0.6557], ["Si", 0.0081, 0.5431, 0.6765], ["N", 0.9257, 0.5068, 0.7097], ["Zr", 0.0548, 0.6052, 0.749], ["N", 0.4056, 0.5593, 0.9068], ["Si", 0.2304, 0.4614, 0.7816], ["Si", 0.3002, 0.6843, 0.6996], ["O", 0.8449, 0.6826, 0.8084], ["Si", 0.8253, 0.6702, 0.9274], ["O", 0.3219, 0.8912, 0.7966], ["Si", 0.7094, 0.0348, 0.9022], ["N", 0.3434, 0.1649, 0.7415], ["O", 0.1885, 0.3538, 0.6445], ["Si", 0.3147, 0.2414, 0.7737], ["N", 0.2042, 0.3694, 0.8146], ["Si", 0.6405, 0.0422, 0.732], ["N", 0.666, 0.6021, 0.9088], ["N", 0.8382, 0.6161, 0.7491], ["N", 0.4292, 0.2989, 0.8034], ["Si", 0.8849, 0.7436, 0.7742], ["O", 0.8095, 0.6476, 0.6424], ["O", 0.1513, 0.8582, 0.6428], ["Si", 0.7656, 0.4975, 0.7209], ["Si", 0.4296, 0.2492, 0.8757], ["Si", 0.9362, 0.156, 0.7126], ["N", 0.3649, 0.678, 0.9592], ["Si", 0.0034, 0.0682, 0.7712], ["O", 0.9491, 0.1579, 0.7921], ["Si", 0.9919, 0.0013, 0.929], ["O", 0.6285, 0.2788, 0.963], ["O", 0.2673, 0.2769, 0.6946], ["N", 0.0331, 0.5146, 0.9627], ["O", 0.0374, 0.3016, 0.6939], ["N", 0.5782, 0.8738, 0.8001], ["Si", 0.498, 0.984, 0.7957], ["Si", 0.1484, 0.9979, 0.6569], ["Si", 0.6893, 0.8818, 0.7719], ["O", 0.293, 0.53, 0.6945], ["O", 0.8186, 0.6643, 0.9632], ["Si", 0.8772, 0.006, 0.8663], ["O", 0.6829, 0.5189, 0.6925], ["Zr", 0.3885, 0.93, 0.8974], ["O", 0.8109, 0.1718, 0.7305], ["O", 0.1538, 0.3307, 0.9667], ["N", 0.6524, 0.1466, 0.91], ["Si", 0.3168, 0.1599, 0.9318], ["O", 0.1587, 0.1042, 0.7852], ["N", 0.8538, 0.8893, 0.7742], ["O", 0.6573, 0.3585, 0.6437], ["O", 0.436, 0.7541, 0.8509], ["O", 0.5231, 0.5059, 0.6436], ["N", 0.8306, 0.8384, 0.8574], ["O", 0.9492, 0.3382, 0.8334], ["O", 0.9202, 0.8402, 0.9177], ["Si", 0.0341, 0.3626, 0.9515], ["N", 0.9926, 0.9951, 0.644], ["Si", 0.5686, 0.1333, 0.9426], ["O", 0.9095, 0.6227, 0.8573], ["Si", 0.5061, 0.8372, 0.6551], ["O", 0.1698, 0.6783, 0.6802], ["N", 0.5721, 0.8627, 0.9123], ["Si", 0.5647, 0.2758, 0.8196], ["O", 0.303, 0.3826, 0.762], ["O", 0.1548, 0.0962, 0.9169], ["N", 0.5485, 0.9915, 0.9643], ["O", 0.8775, 0.2174, 0.962], ["O", 0.5414, 0.0871, 0.7113], ["Si", 0.0876, 0.6664, 0.9391], ["Si", 0.9174, 0.764, 0.8416], ["O", 0.9416, 0.6184, 0.9196], ["Si", 0.2012, 0.3704, 0.6799], ["N", 0.049, 0.1196, 0.7347], ["Si", 0.5302, 0.8318, 0.9506], ["N", 0.4365, 0.3066, 0.9111], ["O", 0.2529, 0.7063, 0.7327], ["O", 0.5419, 0.1117, 0.8189], ["N", 0.2308, 0.7147, 0.9135], ["N", 0.3869, 0.0481, 0.9303], ["O", 0.5773, 0.3243, 0.8541], ["N", 0.9656, 0.4726, 0.6447], ["N", 0.63, 0.8888, 0.7397], ["O", 0.494, 0.9745, 0.6423], ["Si", 0.1502, 0.8139, 0.8029], ["O", 0.3755, 0.6881, 0.6406], ["Si", 0.2784, 0.5861, 0.9245], ["Si", 0.6672, 0.5067, 0.6567], ["O", 0.0907, 0.4498, 0.765], ["O", 0.3442, 0.629, 0.791], ["O", 0.5527, 0.0816, 0.7629]]}, "definitions": "The barrier for holes is the channel's valence edge less the insulator's, and that for electrons is the insulator's conduction edge less the channel's. By our own rule, the glass's valence edge passes over one filled level for every 20 anions, which in oxides usually puts it 0.2 to 0.7 eV under the highest, and with nitrogen can put it further. Its conduction edge passes over up to as many empty levels that are spread over fewer than ten atoms.", "run_times": ["r²SCAN and HSE06 on the channel's crystal (8 atoms): 8 s on 16 vCPUs (Intel Xeon).", "melt, quench and vibrations of the glass with PET-MAD, 6 runs (115 atoms): 2,120 to 2,953 s each on 4 vCPUs (AMD EPYC).", "r²SCAN relaxation of the glass in the DFT code, 5 runs (115 atoms): 186 to 619 s each on 16 vCPUs (Intel Xeon).", "levels of the glass in the DFT code, once with HSE06 and twice with dielectric-dependent PBE0, 5 runs (115 atoms): 243 to 343 s each on 16 vCPUs (Intel Xeon).", "r²SCAN relaxation of the glass in the DFT code, with no result: 742 s on 16 vCPUs (Intel Xeon).", "melt and quench of the insulator on the channel with PET-MAD, 10 runs (288 atoms): 856 to 1,780 s each on 16 vCPUs (AMD EPYC, Intel Xeon).", "r²SCAN relaxation of the stack in the DFT code, 10 runs (384 atoms): 138 to 563 s each on 16 vCPUs (AMD EPYC, Intel Xeon)."]}